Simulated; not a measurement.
{"formula": "K3Cr2P3S12", "space_group": "P2_1/c", "property": "relaxed structure and ground state", "method": {"name": "rev-vdW-DF2", "program": "VASP 6.6.1", "in_general": "The crystal is relaxed with density functional theory in VASP, a plane-wave PAW code, using rev-vdW-DF2, a nonlocal van der Waals functional, with spin. DFT starts from a learned potential's guess (PET-MAD or PET-OMat) where that lies near the starting structure, and from the starting structure too where the guess goes far. A few collinear magnetic orders are tried wherever a moment survives, and the relaxation keeps the starting symmetry unless such an order lowers it. All this is at 0 K, for perfectly ordered crystals, without zero-point energy, spin–orbit coupling or a Hubbard U. VASP gives the energies, forces and stresses, and our own optimiser moves the atoms and the cell, with the stress corrected for the finite cutoff.", "caveats": ["This functional's exchange is a GGA's, which makes a magnetic insulator's gap far too narrow, or closes it. In our test rev-vdW-DF2 gave NiCl₂ 1.0 eV, where HSE06 gave 4.2."]}, "notes": ["This functional's exchange is a GGA's, which makes a magnetic insulator's gap far too narrow, or closes it. In our test rev-vdW-DF2 gave NiCl₂ 1.0 eV, where HSE06 gave 4.2."], "structure": {"cell": {"a": 9.692, "b": 11.951, "c": 19.348, "beta": 113.66}, "sites": [["K", "4e", 0.1931, 0.1328, 0.1988], ["K", "4e", 0.2838, 0.0784, 0.5488], ["K", "4e", 0.3017, 0.0755, 0.8834], ["Cr", "4e", 0.236, 0.726, 0.7887], ["Cr", "4e", 0.2218, 0.7192, 0.601], ["P", "4e", 0.0316, 0.1767, 0.3537], ["P", "4e", 0.2432, 0.7463, 0.447], ["P", "4e", 0.4843, 0.6219, 0.7441], ["S", "4e", 0.0599, 0.6573, 0.665], ["S", "4e", 0.0547, 0.623, 0.0704], ["S", "4e", 0.0825, 0.6096, 0.2522], ["S", "4e", 0.1108, 0.6483, 0.8629], ["S", "4e", 0.1155, 0.6312, 0.4762], ["S", "4e", 0.2547, 0.1683, 0.3894], ["S", "4e", 0.2918, 0.1132, 0.7138], ["S", "4e", 0.3898, 0.6805, 0.4041], ["S", "4e", 0.3775, 0.5543, 0.6368], ["S", "4e", 0.3696, 0.6806, 0.0491], ["S", "4e", 0.393, 0.7128, 0.2247], ["S", "4e", 0.3886, 0.5597, 0.8144]], "relaxed_in": "rev-vdW-DF2", "starting_structure": "a measured one from the Crystallography Open Database", "before_relaxation": {"space_group": "P2_1/c", "cell": {"a": 9.733, "b": 12.061, "c": 19.311, "beta": 112.65}, "sites": [["K", "4e", 0.2, 0.1284, 0.203], ["K", "4e", 0.279, 0.0841, 0.551], ["K", "4e", 0.29, 0.1001, 0.886], ["Cr", "4e", 0.218, 0.7272, 0.781], ["Cr", "4e", 0.2227, 0.7207, 0.6046], ["P", "4e", 0.027, 0.1618, 0.354], ["P", "4e", 0.244, 0.7408, 0.462], ["P", "4e", 0.487, 0.6349, 0.746], ["S", "4e", 0.064, 0.6675, 0.665], ["S", "4e", 0.071, 0.628, 0.067], ["S", "4e", 0.091, 0.607, 0.253], ["S", "4e", 0.103, 0.668, 0.876], ["S", "4e", 0.115, 0.609, 0.474], ["S", "4e", 0.247, 0.1703, 0.387], ["S", "4e", 0.286, 0.123, 0.722], ["S", "4e", 0.358, 0.684, 0.399], ["S", "4e", 0.381, 0.56, 0.64], ["S", "4e", 0.383, 0.679, 0.062], ["S", "4e", 0.395, 0.703, 0.233], ["S", "4e", 0.411, 0.582, 0.832]]}}, "values": {"volume_Å3_per_atom": 25.66, "density_g_per_cm3": 2.26, "formation_energy_eV_per_atom": -0.737, "band_gap_eV": 1.51, "least_direct_gap_eV": 1.53, "magnetic_order": "antiferromagnetic", "net_spin_moment_μB_per_formula_unit": 0.0, "largest_atomic_spin_moment_μB": 2.62}, "measured": ["Measured at an unlisted temperature: a = 9.733 Å, b = 12.061 Å, c = 19.311 Å and β = 112.65° (Coste et al., Journal of Solid State Chemistry 162, 195, 2001; COD 1525826). The relaxed volume is 1.9% smaller. In the measured cell, the relaxed fractional coordinates put the farthest atom 0.42 Å from its measured place. One Cr atom's nearest P in the measured crystal lies at 2.85 Å, and in the relaxed one those two lie 3.09 Å apart. Either the calculation or the measurement may be at fault, since published coordinates are often much less sure than the cell."], "notes_on_the_results": {"notes": ["Relaxed K₃Cr₂P₃S₁₂: space group P2_1/c, 80 atoms in the primitive cell, 25.66 Å³ per atom, 2.26 g/cm³", "Neighbours: K1 has 9 S at 3.16 to 3.80 Å. K2 has 6 S at 3.17 to 3.41 Å. K3 has 7 S (6 at 3.10 to 3.39 and 1 at 3.90 Å) [2 more S at 4.12 to 4.19 Å]. Cr1 and Cr2 have 6 S at 2.38 to 2.47 Å [CrS₆ octahedron, angles 82 to 105°]. P1, P2 and P3 have 4 S at 1.99 to 2.14 Å. S1 has 1 P at 2.14 Å, 2 Cr at 2.46 and 2.47 Å and 2 K at 3.39 and 3.67 Å. S2, S3, S9 and S12 have 1 P at 2.06 to 2.08 Å, 1 Cr at 2.39 to 2.41 Å (P–S–Cr 88 to 90°) and 2 K at 3.19 to 3.41 Å. S4 has 1 P at 2.05 Å, 1 Cr at 2.41 Å (P–S–Cr 86°) and 1 K at 3.76 Å. S5 has 1 P at 2.07 Å, 1 Cr at 2.45 Å (P–S–Cr 86°) and 2 K at 3.50 and 3.90 Å. S6 and S7 have 1 P at 1.99 Å and 3 K at 3.10 to 3.52 Å. S8 and S10 have 1 P at 2.05 to 2.07 Å, 1 Cr at 2.38 to 2.41 Å (P–S–Cr 86 to 88°) and 1 K at 3.16 to 3.20 Å. S11 has 1 P at 2.14 Å, 2 Cr at 2.43 and 2.44 Å and 1 K at 3.80 Å. The shortest Cr–Cr distance is 3.58 Å and K–P 3.76 Å.", "DFT ends in this structure both from the starting structure and from a learned potential's guess.", "Formation energy: −0.737 eV per atom, from bcc K (space group Im-3m), antiferromagnetic bcc Cr (space group Im-3m), black P (space group Cmce; measured enthalpies usually start from red P or else from white P, which lies higher) and orthorhombic S₈ (space group Fddd).", "Magnetism: antiferromagnetic, with no net moment. Spins are parallel out to 3.58 Å, and opposed in all of the Cr1–Cr2 pairs at 6.13 Å and in all of the Cr2–Cr2 pairs at 6.91 Å. The moments within atomic spheres, whose radii are about 0.4 of each atom's shortest bond and so grow with it, are Cr1 ±2.62, Cr2 ±2.62, S1 ±0.04, S11 ±0.04 μB. A doubled cell would be over our limit of 80 atoms, so spins that are one cell apart were parallel in every start.", "This is the lowest state found from six collinear starts. On the structure relaxed from parallel spins, rougher runs with fewer k-points give the states these energies in meV per Cr, by the share of pairs that are opposed: this order (none of Cr1–Cr2 at 3.58 Å, all at 6.13 Å and all of Cr2–Cr2 at 6.91 Å), −6.0; none of Cr1–Cr2 at 3.58 Å, all at 6.13 Å and none of Cr2–Cr2 at 6.91 Å, −6.0; parallel, 0; all of Cr1–Cr2 at 3.58 Å, all at 6.13 Å and all of Cr2–Cr2 at 6.91 Å, +0.6. With the full k-points, and relaxed only where that promised a gain, this state lies 6.2 meV per Cr below parallel spins. Relaxing this order promised next to no gain, so its structure is the one to which the parallel start relaxed. The list leaves out further states, from +0.9 up.", "Band gap (rev-vdW-DF2): 1.51 eV, indirect, from the zone-boundary point k = (0.5, 0, 0) to Γ. The least direct gap is 1.53 eV, at Γ. Here k is in the reciprocal axes of the conventional cell."]}, "run_times": {"this_calculation": ["The learned potential PET-OMat, first guess at the structure, which DFT may not use (80 atoms): 22 s on 4 vCPUs (AMD EPYC).", "VASP, rev-vdW-DF2 single point, 10 runs (80 atoms): from 10 min (4 k-points, light settings) to 57 min (12 k-points, spin-polarised) on 32 vCPUs, summing to 4.7 h.", "The learned potential PET-OMat, finite-difference Hessian to precondition DFT's relaxation, 3 runs (80 atoms): 21 to 38 s each on 4 vCPUs, summing to 81 s.", "VASP, rev-vdW-DF2 relaxation, 3 runs (80 atoms, spin-polarised): from 69 min (4 k-points, 3 steps) to 6.3 h (4 k-points, 14 steps) on 32 vCPUs, summing to 11 h.", "VASP, rev-vdW-DF2 single point with band energies (80 atoms, 12 k-points, bands at 69 k-points, spin-polarised): 7.6 h on 32 vCPUs (AMD EPYC).", "Together these used 740 vCPU-hours."]}}